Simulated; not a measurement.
{"formula": "SrAuCrTe3", "space_group": "P2_1/m", "property": "relaxed structure and formation energy", "method": {"name": "r²SCAN+rVV10", "program": "dft"}, "notes": ["The values with spin–orbit coupling rest on a further run, with no atom moved and the spins started along c. All the others leave it out.", "The hull is built from a list of measured and predicted phases of these elements, in the same method. Most of those were relaxed by a learned potential and then loosely by DFT, which in a few left the potential's cell as it was.", "In our tests the cohesive energies of 22 transition metals missed by 0.4 eV per atom on average, and a compound carries its elements' errors in proportion.", "A label such as Te1 counts that element's sites, in the structure's order.", "Our list of phases has no other structure of this formula, so none was compared.", "r²SCAN+rVV10 can give a metal moments that are too large, or that the real one lacks, and can choose the wrong order."], "caution": "Some of these results are doubtful; see the notes after them.", "structure": {"cell": {"a": 8.181, "b": 4.237, "c": 9.631, "beta": 101.91}, "sites": [["Sr", "2e", 0.1875, 0.25, 0.2715], ["Au", "2e", 0.0734, 0.25, 0.5857], ["Cr", "2e", 0.662, 0.25, 0.1511], ["Te", "2e", 0.1204, 0.25, 0.8788], ["Te", "2e", 0.5629, 0.25, 0.8607], ["Te", "2e", 0.7082, 0.25, 0.4509]], "relaxed_in": "r²SCAN+rVV10", "before_relaxation": {"source": "a calculated one from the Open Quantum Materials Database", "space_group": "P2_1/m", "cell": {"a": 8.006, "b": 4.235, "c": 9.987, "beta": 103.21}, "sites": [["Sr", "2e", 0.2071, 0.25, 0.2887], ["Au", "2e", 0.0719, 0.25, 0.5933], ["Cr", "2e", 0.6675, 0.25, 0.1508], ["Te", "2e", 0.1096, 0.25, 0.8745], ["Te", "2e", 0.5642, 0.25, 0.8693], ["Te", "2e", 0.6991, 0.25, 0.4401]]}}, "values": {"formation_energy_eV_per_atom": -0.8, "energy_above_hull_meV_per_atom": 85, "cohesive_energy_eV_per_atom": 3.64, "band_gap_eV": 0.0, "states_at_fermi_level_per_eV_per_atom": 0.05, "unenhanced_sommerfeld_coefficient_mJ_per_K2_per_mol_of_atoms": 0.12, "density_g_per_cm3": 7.31, "volume_Å3_per_atom": 27.22, "magnetic_order": "antiferromagnetic", "kind_of_order_is_decided_in_this_method": true, "net_moment_μB_per_formula_unit": 0.0, "formation_energy_with_spin_orbit_eV_per_atom": -0.792, "band_gap_with_spin_orbit_eV": 0.0, "states_at_fermi_level_with_spin_orbit_per_eV_per_atom": 0.07, "dimensions_of_bonding": 3, "is_polar": false, "nearest_neighbours_Å": {"Cr–Te": 2.75, "Au–Te": 2.77, "Sr–Au": 3.35}, "neighbours": {"Sr": "3 Au (1 at 3.35 and 2 at 3.49 Å) and 7 Te (2 at 3.37, 4 at 3.38 and 1 at 3.71 Å) [1 more Te at 4.25 Å]", "Au": "4 Te (1 at 2.77, 2 at 2.84 and 1 at 3.00 Å), 2 Au at 2.80 Å and 3 Sr (1 at 3.35 and 2 at 3.49 Å)", "Cr": "6 Te at 2.75 to 2.83 Å [CrTe₆ octahedron, angles 81 to 99°]", "Te1": "1 Au at 2.77 Å, 2 Cr at 2.82 Å and 3 Sr (2 at 3.38 and 1 at 3.71 Å)", "Te2": "3 Cr (1 at 2.75 and 2 at 2.79 Å) and 2 Sr at 3.37 Å", "Te3": "1 Cr at 2.83 Å, 3 Au (2 at 2.84 and 1 at 3.00 Å) and 2 Sr at 3.38 Å"}, "shortest_distances_of_other_pairs_Å": {"Au–Cr": 3.65}, "lowest_mixture_of_other_formulas": [{"formula": "AuCr2Te4", "space_group": "Fd-3m", "share_of_atoms": 0.583, "formation_energy_eV_per_atom": -0.35, "structure_is_by_analogy": true}, {"formula": "SrTe", "space_group": "Fm-3m", "share_of_atoms": 0.333, "formation_energy_eV_per_atom": -2.04, "structure_is_from": "the Materials Project"}, {"formula": "Au", "share_of_atoms": 0.083}], "energy_above_that_mixture_meV_per_atom": 85}, "notes_on_the_results": {"notes": ["DFT reaches this structure both by itself and after a learned potential has taken the relaxation's first steps. No distortion of lower symmetry was looked for, except any that an order of spins or orbitals brings, so the crystal may be unstable against one.", "The states at the Fermi level are averaged over about 0.1 eV. Its bands overlap so little that this average may be what gives it most of them, so they and the Sommerfeld coefficient are only rough.", "Through its 7 Te, Sr shares faces with 2 Sr, edges with 2 Sr, 3 Au and 4 Cr, and corners with 3 Au and 6 Cr. Through its 4 Te, Au shares edges with 3 Sr, 2 Au and 2 Cr, and corners with 3 Sr, 2 Au (Au–Te–Au 96°) and 1 Cr. Through its 6 Te, Cr shares edges with 4 Sr, 2 Au and 4 Cr, and corners with 6 Sr and 1 Au.", "The formation energy is relative to fcc Sr (ferromagnetic in r²SCAN+rVV10, unlike the real metal; the moments lower that metal by about 8 meV per Sr atom), fcc Au, antiferromagnetic bcc Cr and trigonal Te.", "Any gap is under 0.05 eV, as the valence and conduction bands touch or nearly do.", "With spin–orbit coupling it has no gap, as the valence and conduction bands touch. Without it there is none, as they overlap by at least 0.02 eV.", "Its bands, in r²SCAN+rVV10, touch or overlap only slightly, and that functional can close a real gap."], "on_the_method": {"known_error": "On compounds with a large volume per atom in our tests, it missed measured formation enthalpies by 0.06 eV per atom and volumes by 1.7% on average. Its competing phases and elements may have used any of our builds. Put on one zero, their energies agreed within 0.13 meV per atom in nine of ten, but about one magnetic run in fifty ended in another state."}}, "run_times": {"relaxation_and_ground_state": ["The learned potential PET-OMat, first guess at the structure, which DFT may not use (12 atoms): 12 s on 4 vCPUs (Intel Xeon).", "r²SCAN+rVV10 single point, 2 runs (12 atoms, 30 k-points, spin-polarised): 20 s each on 4 vCPUs (AMD EPYC).", "r²SCAN+rVV10 single point, 16 runs (spin-polarised): from 13 s (12 atoms, 144 k-points, light settings) to 68 s (48 atoms, 40 k-points, light settings) on 16 vCPUs (AMD EPYC), summing to 7.9 min.", "r²SCAN+rVV10 relaxation, 2 runs (12 atoms, spin-polarised): 24 s (48 k-points, 7 steps) and 31 s (120 k-points, 6 steps) on 16 vCPUs (AMD EPYC).", "r²SCAN+rVV10 single point with band energies, 2 runs (24 atoms, 144 k-points, spin-polarised): 84 s (bands at 11 k-points) and 2.6 min (bands at 116 k-points) on 16 vCPUs.", "r²SCAN+rVV10 single point with density of states (24 atoms, 30 k-points, 240-point k-mesh for the density of states, spin-polarised): 2.4 min on 16 vCPUs (AMD EPYC).", "r²SCAN+rVV10+SOC single point with density of states (24 atoms, 30 k-points, 240-point k-mesh for the density of states): 25 min on 16 vCPUs (AMD EPYC).", "r²SCAN+rVV10+SOC single point with band energies (24 atoms, 30 k-points, bands at 14 k-points): 1.7 min on 16 vCPUs (AMD EPYC).", "Together these used 11 vCPU-hours."]}}